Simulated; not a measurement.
{"formula": "BaFe2(PO4)2", "space_group": "P1", "property": "a calculation that gave no result", "of": {"calculation": "a core-hole calculation", "settings": {"element": "Fe", "functional": "hse06"}}, "method": {"name": "a core-hole calculation in HSE06, for the crystal as relaxed in r²SCAN+U (U = 2.5 eV on Fe)", "program": "dft"}, "notes": ["The remaining notes are on the crystal's structure and ground state.", "In our tests on oxides, the gap in r²SCAN with a U missed measured ones by 0.5 eV on average, and was about as often too wide as too narrow.", "r²SCAN+U can choose the wrong magnetic order, or give one to a crystal that really has none.", "With a U, an order of the d orbitals can distort a crystal far more than it really does."], "structure": {"cell": {"a": 4.882, "b": 4.887, "c": 8.27, "alpha": 73.25, "beta": 73.7, "gamma": 60.16}, "sites": [["Ba", "1a", 0, 0, 0], ["Fe", "1a", 0.1728, 0.1665, 0.4898], ["Fe", "1a", 0.8265, 0.8405, 0.5106], ["P", "1a", 0.4232, 0.4301, 0.7279], ["P", "1a", 0.5822, 0.5792, 0.2728], ["O", "1a", 0.1552, 0.4438, 0.6528], ["O", "1a", 0.2579, 0.853, 0.3394], ["O", "1a", 0.3497, 0.3614, 0.9215], ["O", "1a", 0.4347, 0.7567, 0.6679], ["O", "1a", 0.5769, 0.2495, 0.3419], ["O", "1a", 0.6369, 0.6411, 0.0791], ["O", "1a", 0.7536, 0.1609, 0.665], ["O", "1a", 0.8579, 0.5733, 0.3352]], "relaxed_in": "r²SCAN+U (U = 2.5 eV on Fe)", "starting_structure": "a calculated one from the Materials Project"}, "ground_state": {"method": "r²SCAN+U", "program": "dft", "energy_above_hull_meV_per_atom": 0, "magnetic_order": "antiferromagnetic"}, "notes_on_the_results": {"notes": ["It was stopped before it finished.", "The remaining notes are on the crystal's structure and ground state.", "The crystal's relaxation began in space group R-3 with 13 atoms in the primitive cell, and didn't keep that symmetry."]}, "run_times": {"this_calculation": ["HSE06 single point (26 atoms, 16 k-points, spin-polarised): 13 min on 16 vCPUs (AMD EPYC).", "PBEsol+U DFPT permittivity and Born charges with their ground state (26 atoms, 36 k-points, 96-point k-mesh for the field's response in a reduced basis, spin-polarised): 5.3 min on 16 vCPUs (AMD EPYC).", "pydefect, image-charge correction: 2 s on 4 vCPUs (AMD EPYC).", "HSE06 ΔSCF core-level binding energy from a ground state and a core-hole run, unfinished (52 atoms, 8 k-points, spin-polarised): 6.0 h on 16 vCPUs (AMD EPYC).", "Together these used 101 vCPU-hours."]}}